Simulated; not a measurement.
{"formula": "Mg3Cd", "space_group": "P6_3/mmc", "property": "relaxed structure and ground state", "method": {"name": "MS2", "program": "VASP 6.6.1", "in_general": "The crystal is relaxed with density functional theory in VASP, a plane-wave PAW code, using MS2, a meta-GGA functional, with spin. DFT starts from a learned potential's guess (PET-MAD or PET-OMat) where that lies near the starting structure, and from the starting structure too where the guess goes far. A few collinear magnetic orders are tried wherever a moment survives, and the relaxation keeps the starting symmetry unless such an order lowers it. All this is at 0 K, for perfectly ordered crystals, without zero-point energy, spin–orbit coupling, a Hubbard U or long-range dispersion forces. VASP gives the energies, forces and stresses, and our own optimiser moves the atoms and the cell, with the stress corrected for the finite cutoff. In our tests, runs on one structure settled in states up to 0.17 eV per atom apart, and volumes were up to 8% too small."}, "structure": {"cell": {"a": 6.235, "c": 5.049}, "sites": [["Mg", "6h", 0.8315, 0.663, 0.25], ["Cd", "2c", "1/3", "2/3", 0.25]], "relaxed_in": "MS2", "starting_structure": "a calculated one from the Materials Project", "before_relaxation": {"space_group": "P6_3/mmc", "cell": {"a": 6.3, "c": 4.947}, "sites": [["Mg", "6h", 0.8325, 0.665, 0.25], ["Cd", "2c", "1/3", "2/3", 0.25]]}}, "values": {"volume_Å3_per_atom": 21.25, "density_g_per_cm3": 3.62, "formation_energy_eV_per_atom": -0.076, "band_gap_eV": 0.0, "magnetic_order": "none"}, "notes_on_the_results": {"notes": ["Relaxed Mg₃Cd: space group P6_3/mmc, 8 atoms in the primitive cell, 21.25 Å³ per atom, 3.62 g/cm³", "Neighbours: Mg has 8 Mg (2 at 3.08, 4 at 3.11 and 2 at 3.15 Å) and 4 Cd (2 at 3.09 and 2 at 3.12 Å) [anticuboctahedron]. Cd has 12 Mg (6 at 3.09 and 6 at 3.12 Å) [anticuboctahedron].", "Formation energy: −0.076 eV per atom, from hcp Mg (space group P6_3/mmc) and hcp Cd (space group P6_3/mmc).", "Magnetism: no moments survive from a start with parallel spins.", "Band gap (MS2): none, so it is a metal. The density of states at the Fermi level, averaged over about 0.1 eV, is 0.32 per eV per atom."]}, "run_times": {"this_calculation": ["VASP, MS2 single point, 2 runs (8 atoms): 1.8 min (36 k-points, spin-polarised, light settings) and 2.0 min (392 k-points) on 4 vCPUs (AMD EPYC).", "The learned potential PET-OMat, finite-difference Hessian to precondition DFT's relaxation, 2 runs (8 atoms): 9 to 11 s each on 4 vCPUs (AMD EPYC).", "VASP, MS2 relaxation, 2 runs (8 atoms, 4 steps): 2.1 min (150 k-points) and 3.4 min (392 k-points) on 16 vCPUs (AMD EPYC).", "VASP, MS2 single point with band energies (8 atoms, 392 k-points, bands at 92 k-points): 2.1 min on 16 vCPUs (AMD EPYC).", "Together these used 2.3 vCPU-hours."]}}